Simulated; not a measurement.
{"formula": "Ba2UMg2As4", "space_group": "C2/m", "property": "magnetic ground state among collinear orders", "method": {"name": "r²SCAN+rVV10", "program": "dft", "known_error": "On compounds of Ce, Yb and the actinides in our tests, it told rightly whether a magnet has a net moment or is an antiferromagnet in 29 of 41, and gave moments to 30 of 43 that have no magnetic order. Its competing phases and elements may have used any of our builds. Put on one zero, their energies agreed within 0.13 meV per atom in nine of ten, but about one magnetic run in fifty ended in another state."}, "notes": ["The moments are spins alone, and a site's is that within a sphere whose radius is about 0.4 of its atom's shortest bond.", "A label such as As2 counts that element's sites, in the structure's order.", "The values with spin–orbit coupling rest on a further run, with no atom moved and the spins started along c. All the others leave it out. A small change in an actinide's spin doesn't show that the coupling matters little.", "A partly filled 5f shell has several states in r²SCAN, and a calculation can end in one that is up to 0.1 eV per atom above the lowest, with another gap and another ranking of the magnetic orders. In our tests, r²SCAN's volumes for metals with moments on uranium ran from 4% too small to 7% too large.", "The moments on uranium are the spins alone, without the orbital moment, which opposes the spin and is usually as large or larger. The real moments on uranium, and their order, may be quite different, and in many such metals they vanish.", "DFT can miss strong correlation in the 5f bands of uranium, so the real states at the Fermi level may be quite different.", "r²SCAN+rVV10 can give a metal moments that are too large, or that the real one lacks, and can choose the wrong order."], "caution": "Some of these results are doubtful; see the notes after them.", "values": {"magnetic_order": "antiferromagnetic", "kind_of_order_is_decided_in_this_method": true, "net_moment_μB_per_formula_unit": 0.0, "site_moments_μB": {"U": [2.17, -2.17], "As2": [0.07, -0.07]}, "with_spin_orbit": {"sizes_of_spin_moments_μB": {"U": 2.0}}, "without_it_on_the_same_k_points": {"sizes_of_spin_moments_μB": {"U": 2.17}}, "list_of_orders": [{"order": "the ground state's order (spins opposed in none of the U–U pairs at 4.34 Å, all at 7.67 Å and all at 8.16 Å)", "energy_meV_per_magnetic_atom": -11.2}, {"order": "spins opposed in none of the U–U pairs at 4.34 Å, all at 7.67 Å and none at 8.16 Å", "energy_meV_per_magnetic_atom": -10.2}, {"order": "spins opposed in none of the U–U pairs at 4.34 Å, none at 7.67 Å and all at 8.16 Å", "energy_meV_per_magnetic_atom": -2.0}, {"order": "parallel spins", "energy_meV_per_magnetic_atom": 0}, {"order": "spins opposed in all of the U–U pairs at 4.34 Å, all at 7.67 Å and half at 8.16 Å", "energy_meV_per_magnetic_atom": 20}]}, "structure": {"cell": {"a": 15.74, "b": 4.336, "c": 7.675, "beta": 109.16}, "sites": [["Ba", "4i", 0.1312, 0, 0.5615], ["U", "2a", 0, 0, 0], ["Mg", "4i", 0.3238, 0, 0.0053], ["As", "4i", 0.2042, 0, 0.1952], ["As", "4i", 0.4868, 0, 0.2421]], "relaxed_in": "r²SCAN+rVV10", "starting_structure": "a calculated one from the Alexandria database"}, "ground_state": {"method": "r²SCAN+rVV10", "program": "dft", "energy_above_hull_meV_per_atom": 14}, "notes_on_the_results": {"notes": ["By their coarse meshes of k-points, the list's energies can be several meV off.", "Spins are parallel out to 4.34 Å, and opposed in all of the U–U pairs at 7.67 Å and in all at 8.16 Å.", "This is the lowest state found from seven collinear starts. The list's distances and energies, per U, are from rougher runs with fewer k-points, on the structure relaxed from parallel spins. With the full k-points, and relaxed only where that promised a gain, this state lies 12.6 meV per U below parallel spins. Relaxing this order promised next to no gain, so its structure is the one to which the parallel start relaxed. The list leaves out further states, from +24 up."]}}